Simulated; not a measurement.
{"formula": "PdCu", "space_group": "Pm-3m", "property": "plasma frequency and Fermi velocity", "method": {"name": "r²SCAN", "program": "The DFT code and BoltzTraP2 26.3.1", "known_error": "In our tests on 28 metals, its plasma frequencies missed the measured ones by 13% in the median and were mostly too high, most of all in the magnets Fe and FeSn, at 1.7 and 2.6 times the measured."}, "notes": ["BoltzTraP2 interpolated the bands from 650 irreducible k-points. The sums over the Fermi surface are at 300 K, without spin–orbit coupling. The plasma frequency is Drude's, unscreened. All electrons are taken to have one mean free path λ, which isn't calculated. Correlations that make electrons heavier are left out."], "caution": "The crystal's structure or ground state is in some doubt; see the notes after the results.", "values": {"plasma_frequency_eV": 5.86, "rms_fermi_velocity_1e5_m_per_s": 5.34, "resistivity_times_mean_free_path_1e-16_ohm_m2": 9.78}, "structure": {"cell": {"a": 2.98}, "sites": [["Pd", "1a", 0, 0, 0], ["Cu", "1b", 0.5, 0.5, 0.5]], "relaxed_in": "r²SCAN", "starting_structure": "a measured one from the Crystallography Open Database"}, "ground_state": {"method": "r²SCAN", "program": "dft", "energy_above_hull_meV_per_atom": 0, "magnetic_order": "none"}, "notes_on_the_results": {"notes": ["The remaining notes are on the crystal's structure and ground state.", "Learned potentials relaxed some other structures of this formula and put them higher, and DFT didn't calculate them, so one may still be lower."]}, "run_times": {"this_property": ["r²SCAN single point with band energies, 5 runs (2 atoms, 13×13×13 k-mesh): from 4 s (bands at 110 k-points) to 7 s (bands at 650 k-points) on 4 vCPUs, summing to 25 s.", "BoltzTraP2, band interpolation and Boltzmann transport, 3 runs (2 atoms, 4 bands): from 10 s (110 irreducible k-points) to 13 s (650 irreducible k-points) on 4 vCPUs (Intel Xeon), summing to 33 s.", "Together these used 3.9 vCPU-minutes."]}}